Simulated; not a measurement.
{"material": "amorphous Zn₈₀Zr₂₀ oxide", "family": "amorphous oxide semiconductors", "design": {"base": "Zn", "second": "Zr", "second_percent": 20, "third": null, "third_percent": 0, "fourth": null, "fourth_percent": 0}, "nominal_atomic_percent": {"O": 54.55, "Zn": 36.36, "Zr": 9.09}, "method": "One cell of this glass, which learned potentials quenched from the melt and DFT then relaxed. One cell's values scatter about the glass's. Springs kept the hot anions from pairing. So fast a quench leaves more disorder than a real glass has, and the composition may really crystallise or unmix. VASP then calculated the cells in r²SCAN+rVV10 at one k-point, without spin. A cell counts as relaxed if no force is over 0.15 eV/Å. A learned potential proposes how the ions follow a strain or a field, and directions in which it slides are pinned. That can leave one cell's modulus a fifth too high. The moduli are Voigt's averages, an upper bound. Neighbours are counted within 1.32 times the cation's usual distance to its three nearest anions, and their means are over the cations. The mean bond length averages each kind of bond's median. The formation energy is from the elements' crystals and molecules, whose runs had their own cutoff and k-meshes, with no correction. The electrons' responses are plain r²SCAN's. The spectrum is of independent electrons on a finer mesh, with the empty bands raised by HSE06's shift. Tauc's line is fitted where α is 30,000 to 200,000 per cm, and no gap is given where it ends well below the cells' lowest transitions. The index is at 633 nm, from ε∞ in a finite field, with that spectrum's dispersion.", "check_against_measurements": {"summary": "Against measurements on dense films and bulk glasses of oxides and oxynitrides, this method's mean error, and its root-mean-square error in a change, were: density 1% low and 5% (45 cases); Young's modulus 18% low and 21% (29 cases); index 1% high and 3% (34 cases); dielectric constant κ 3% low and 37% (76 cases); Tauc gap 13% low and 23% (31 cases, and 1 with no value). Over amorphous materials of all sorts, they were 1% high and 2% for 50 bond lengths, and 1% high and 13% for 53 coordination numbers. No formation energy or thermal conductivity was compared.", "properties": {"density": {"bar": "met", "least_change_taken_as_resolved": "12%"}, "Young's modulus": {"bar": "missed, with an error in a change of 21% (23% among films), against a bar of 11% and 64% for predicting no change", "least_change_taken_as_resolved": "26%"}, "refractive index": {"bar": "missed, with an error in a change of 4.1% among films, against a bar of 3.5% and 19% for predicting no change", "least_change_taken_as_resolved": "7%"}, "dielectric constant κ": {"bar": "missed, with an error in a change of 37% (45% among films), against a bar of 15% and 90% for predicting no change", "least_change_taken_as_resolved": "57%"}, "mean bond length": {"bar": "missed, with an error in a change of 2.7% among films, against a bar of 2% and 22% for predicting no change", "least_change_taken_as_resolved": "4%"}, "mean coordination number": {"bar": "missed, with an error in a change of 13% (15% among films), against a bar of 10% and 69% for predicting no change", "least_change_taken_as_resolved": "17%"}}}, "atoms_in_the_cell": {"O": 54, "Zn": 36, "Zr": 9}, "density_g_per_cm3": 5.43, "youngs_modulus_gpa": 95.68, "mean_coordination": 4.556, "mean_bond_length_angstrom": 2.02, "formation_energy_ev_per_atom": -2.076, "bulk_modulus_gpa": 106.918, "shear_modulus_gpa": 35.415, "failures": [], "structure_from_the_learned_potential": {"cubic_cell_side_angstrom": 10.763, "positions_angstrom": {"O": [[9.64, 6.834, 7.921], [7.689, 1.604, 3.151], [6.642, 5.46, 6.852], [6.607, 9.315, 3.944], [4.005, 10.444, 10.684], [8.803, 3.897, 8.736], [3.102, 2.941, 1.567], [5.702, 2.253, 0.781], [6.333, 10.058, 8.739], [7.177, 2.867, 6.171], [1.188, 9.788, 10.123], [1.471, 10.572, 4.788], [4.579, 10.704, 2.789], [10.739, 2.467, 3.021], [10.134, 1.882, 6.077], [7.114, 10.384, 0.633], [3.316, 2.347, 9.565], [3.39, 5.443, 10.359], [7.96, 0.078, 6.017], [5.36, 3.274, 3.39], [3.104, 5.871, 7.109], [4.947, 7.803, 1.204], [6.773, 8.13, 6.764], [1.709, 8.715, 7.627], [1.706, 3.449, 4.554], [8.528, 2.487, 0.757], [7.925, 4.595, 3.519], [10.454, 8.133, 2.959], [4.167, 3.468, 6.529], [10.04, 9.063, 6.397], [1.21, 7.05, 9.73], [0.725, 4.495, 0.545], [5.586, 4.647, 9.271], [3.998, 9.011, 6.104], [2.692, 5.526, 2.533], [1.146, 4.091, 7.747], [5.648, 4.92, 1.203], [4.35, 7.78, 9.079], [10.263, 10.718, 1.343], [9.629, 8.207, 10.52], [0.052, 5.379, 3.077], [9.659, 4.771, 5.848], [0.123, 2.138, 9.83], [2.089, 8.188, 1.624], [2.402, 0.853, 7.755], [5.015, 0.866, 5.951], [7.823, 7.451, 1.947], [5.199, 6.573, 3.98], [8.548, 7.116, 4.871], [5.938, 1.874, 8.641], [8.587, 5.007, 0.962], [1.156, 7.237, 5.177], [7.089, 7.289, 9.691], [9.408, 10.193, 8.794]], "Zn": [[6.566, 0.586, 7.191], [4.932, 10.107, 4.72], [7.726, 4.606, 5.466], [1.49, 6.864, 3.331], [4.576, 5.098, 2.968], [10.307, 0.409, 10.189], [4.816, 5.052, 7.488], [3.765, 9.326, 1.568], [2.548, 0.373, 9.674], [10.174, 6.675, 6.024], [2.61, 8.43, 9.383], [9.681, 0.171, 6.944], [0.326, 9.04, 4.724], [2.419, 10.236, 6.432], [5.419, 2.678, 5.227], [8.263, 1.706, 5.03], [4.132, 1.825, 7.558], [1.963, 5.599, 8.711], [7.835, 9.271, 9.856], [2.02, 6.299, 0.684], [8.405, 6.745, 0.216], [2.406, 4.243, 6.13], [9.375, 1.386, 2.181], [6.105, 7.801, 2.773], [2.723, 7.541, 6.281], [10.041, 3.519, 7.272], [0.911, 1.592, 4.729], [10.433, 3.903, 4.396], [4.385, 1.801, 2.483], [6.078, 6.904, 5.522], [5.223, 8.816, 7.679], [7.994, 8.982, 5.437], [6.972, 3.514, 8.169], [6.786, 10.648, 2.557], [7.716, 6.777, 7.865], [1.561, 2.46, 8.602]], "Zr": [[1.476, 3.846, 2.325], [5.757, 0.55, 10.285], [9.726, 3.72, 10.505], [5.269, 6.615, 10.433], [10.631, 8.455, 8.488], [4.336, 3.622, 10.665], [0.196, 8.903, 1.142], [8.995, 6.385, 3.094], [7.125, 3.56, 1.941]]}}, "structure_relaxed_by_dft": {"cubic_cell_side_angstrom": 10.729, "positions_angstrom": {"O": [[9.625, 6.798, 7.905], [7.658, 1.598, 3.141], [6.616, 5.44, 6.825], [6.601, 9.275, 3.94], [3.97, 10.371, 10.638], [8.773, 3.887, 8.698], [3.101, 2.913, 1.552], [5.688, 2.226, 0.788], [6.321, 10.032, 8.707], [7.16, 2.843, 6.171], [1.181, 9.767, 10.116], [1.465, 10.539, 4.741], [4.567, 10.654, 2.78], [10.702, 2.47, 3.003], [10.121, 1.882, 6.047], [7.109, 10.348, 0.634], [3.275, 2.33, 9.551], [3.377, 5.414, 10.31], [7.954, 0.082, 5.992], [5.355, 3.257, 3.382], [3.102, 5.861, 7.073], [4.926, 7.785, 1.198], [6.756, 8.113, 6.758], [1.719, 8.7, 7.621], [1.71, 3.448, 4.519], [8.497, 2.463, 0.736], [7.908, 4.57, 3.515], [10.376, 8.133, 2.963], [4.146, 3.449, 6.521], [10.022, 9.028, 6.375], [1.21, 7.055, 9.712], [0.726, 4.493, 0.527], [5.584, 4.64, 9.245], [3.986, 8.994, 6.074], [2.699, 5.49, 2.516], [1.134, 4.112, 7.709], [5.628, 4.899, 1.199], [4.334, 7.75, 9.042], [10.238, 10.689, 1.348], [9.585, 8.187, 10.485], [0.055, 5.376, 3.039], [9.627, 4.757, 5.809], [0.137, 2.127, 9.811], [2.065, 8.128, 1.665], [2.366, 0.852, 7.727], [5.007, 0.857, 5.946], [7.785, 7.413, 1.929], [5.155, 6.554, 3.978], [8.507, 7.077, 4.876], [5.896, 1.88, 8.649], [8.56, 4.978, 0.967], [1.162, 7.214, 5.152], [7.069, 7.253, 9.654], [9.376, 10.161, 8.76]], "Zn": [[6.571, 0.606, 7.176], [4.935, 10.073, 4.707], [7.689, 4.593, 5.447], [1.531, 6.839, 3.324], [4.567, 5.069, 2.967], [10.234, 0.416, 10.165], [4.8, 5.039, 7.461], [3.724, 9.281, 1.578], [2.501, 0.423, 9.684], [10.164, 6.648, 6.009], [2.623, 8.451, 9.391], [9.669, 0.179, 6.924], [0.303, 9.015, 4.68], [2.39, 10.202, 6.405], [5.396, 2.668, 5.215], [8.254, 1.708, 5.005], [4.107, 1.806, 7.55], [1.971, 5.599, 8.687], [7.806, 9.22, 9.83], [1.997, 6.255, 0.677], [8.389, 6.707, 0.207], [2.4, 4.255, 6.089], [9.341, 1.381, 2.172], [6.074, 7.773, 2.764], [2.72, 7.532, 6.263], [10.005, 3.522, 7.238], [0.93, 1.602, 4.715], [10.378, 3.899, 4.349], [4.374, 1.782, 2.479], [6.055, 6.903, 5.507], [5.197, 8.805, 7.652], [7.989, 8.949, 5.437], [6.946, 3.51, 8.136], [6.773, 10.599, 2.549], [7.701, 6.745, 7.838], [1.541, 2.47, 8.533]], "Zr": [[1.486, 3.82, 2.307], [5.727, 0.524, 10.263], [9.698, 3.713, 10.463], [5.25, 6.588, 10.395], [10.605, 8.431, 8.463], [4.347, 3.598, 10.616], [0.186, 8.875, 1.143], [8.97, 6.375, 3.087], [7.111, 3.539, 1.937]]}}, "run_times": ["melt and quench on the learned potential PET-MAD-S 1.6 (with VASP's single points, to correct its pressure), 6 runs (99 atoms): 2,036 to 2,382 s each on 16 vCPUs (AMD EPYC, Intel Xeon).", "r²SCAN+rVV10 relaxation in VASP, 6 runs (99 atoms): 507 to 2,556 s each on 16 vCPUs (AMD EPYC, Intel Xeon).", "r²SCAN response to a field in VASP, 4 runs (99 atoms): 1,158 to 3,448 s each on 16 vCPUs (AMD EPYC, Intel Xeon).", "r²SCAN+rVV10 force constants in VASP, 4 runs (99 atoms): 1,119 to 1,823 s each on 16 vCPUs (AMD EPYC, Intel Xeon).", "r²SCAN+rVV10 elastic constants in VASP, 6 runs (99 atoms): 1,674 to 2,989 s each on 16 vCPUs (AMD EPYC, Intel Xeon).", "HSE06 levels in VASP, 4 runs (99 atoms): 203 to 335 s each on 16 vCPUs (AMD EPYC, Intel Xeon).", "r²SCAN optical spectrum in VASP, 4 runs (99 atoms): 1,136 to 2,339 s each on 16 vCPUs (AMD EPYC, Intel Xeon)."]}